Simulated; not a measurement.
{"molecule": "Fe(OH)(Me-amd)", "what": "The cross section and rate for the ionisation of (N,N'-dimethylacetamidinato)(hydroxo)iron by electrons, with its polarisability, in the gas", "formula": "C4H10FeN2O", "ligands": {"OH": "hydroxo", "Me-amd": "N,N'-dimethylacetamidinato"}, "about": "Each species is calculated as one molecule in vacuum, in its lowest form found. Molecules are chosen to fill series, and some have never been made.", "series": ["The ions of M(OH)(Me-amd), in the gas", "The ions of Fe(OH)X, in the gas"], "method": {"structure": "The lowest form found of the neutral, a quintet, from starts that the learned potential OrbMol-v2 proposed. It was relaxed in ωB97X-D3(BJ), in PySCF.", "cross_section": "The binary-encounter-Bethe (BEB) model of Kim and Rudd (Phys. Rev. A 50, 3954), a formula with no fitted constant, on the binding and kinetic energies of Hartree–Fock orbitals from PySCF 2.15.1. Those are in def2-TZVP. The level with the largest share (78%) of the orbital that ωB97X-D3(BJ)'s ion lacks is moved to ωB97M-V's vertical ionisation energy, as is any that lies above that, and the others keep Hartree–Fock's energies, which are often too deep. The rates depend strongly on those levels, so they're rougher than the peak. It's the total over all the ions that a collision gives, but leaves out excitation followed by autoionisation. Orbitals of like energies are listed together. Atoms beyond Ne have that basis uncontracted, and SBKJC core potentials, after Huo and Kim (Chem. Phys. Lett. 319, 576). Ionisation from those cores is left out.", "on_G₀W₀'s_levels": "The same sum, on ωB97X-D3(BJ)'s orbitals in that basis, with their binding energies from PySCF's G₀W₀ (density-fitted, by analytic continuation), and with no level moved. Each estimates a band of the photoelectron spectrum, without spin–orbit coupling, though beyond about 20 eV a real band often breaks up into satellites. Levels that DFT puts deeper than 40 eV only keep DFT's energies, and are marked so. A level's make-up is Löwdin's, in the free atoms' orbitals. Each spin has levels of its own, which only roughly stand for the ion's multiplets.", "dipole_and_polarisability": "ωB97M-V without its VV10 term, in PySCF, with all electrons in x2c-TZVPPall and diffuse functions. The polarisability is the electronic part alone, from the dipole in small static fields."}, "checks_against_measurements": ["On 1 measured peak cross section of a transition metal's compound, BEB on Hartree–Fock's levels is off by 0.30 Å² (2.0%), but that is too few to judge. BEB on G₀W₀'s levels is off by 9.7%.", "The rates, and the cross sections away from the peak, aren't checked.", "On 23 measured first photoelectron bands of transition metals' compounds (mostly closed shells), G₀W₀ is off by a mean of 0.25 eV (2.6%) and at most 0.7 eV, which passes the limit of 5% that was set beforehand. Their deeper levels aren't checked.", "On 16 measured polarisabilities (of hydrides, halides, three metallocenes and OsO4), ωB97M-V is off by a mean of 0.31 Å³ (3.6%), which passes the limit of 6% that was set beforehand, as do its trends. It had no case like this one, so this counts as unchecked."], "vertical_ionisation_energy_eV": {"ωB97M-V": 7.39, "PBE0-D3(BJ)": 7.13, "r²SCAN-D4": 6.76, "B2GP-PLYP-D3(BJ)": 7.62}, "Hartree–Fock_orbitals_[binding_eV,kinetic_eV,electrons]": [[8.7, 45.2, 2], [10.6, 136.3, 1, "moved to the ionisation energy"], [11.0, 77.5, 1], [11.4, 70.9, 1], [11.6, 55.6, 2], [11.7, 72.8, 1], [12.1, 59.1, 1], [12.4, 49.6, 1], [12.4, 60.3, 1], [12.6, 35.4, 2], [14.5, 57.7, 1], [14.7, 37.7, 1], [14.8, 98.6, 1], [15.1, 33.7, 2], [15.4, 28.5, 3], [15.4, 72.0, 1], [15.8, 26.6, 1], [15.8, 32.9, 1], [15.8, 122.1, 1], [16.3, 53.1, 1], [16.9, 64.1, 1], [16.9, 189.6, 1], [17.1, 25.8, 1], [17.2, 93.4, 1], [17.6, 56.2, 1], [17.8, 36.2, 1], [17.9, 32.5, 1], [17.9, 148.4, 1], [18.6, 108.8, 1], [19.0, 121.7, 1], [19.4, 43.5, 2], [24.0, 42.1, 2], [26.1, 37.9, 2], [27.3, 38.5, 2], [31.3, 50.0, 2], [33.4, 73.2, 2], [34.4, 49.0, 2], [66.9, 102.4, 2], [68.2, 102.4, 1], [79.4, 105.0, 2], [81.2, 106.1, 1], [108.8, 55.7, 1], [119.4, 56.8, 1], [306.6, 436.0, 8], [422.5, 601.8, 4], [557.1, 794.4, 2]], "BEB_cross_section_Å²": {"8 eV": 0.0254, "10 eV": 0.308, "12 eV": 0.768, "15 eV": 2.14, "20 eV": 5.57, "30 eV": 11.2, "50 eV": 16.5, "70 eV": 18.0, "100 eV": 18.2, "200 eV": 15.3, "500 eV": 9.44, "1000 eV": 5.86}, "its_peak": {"eV": 86, "Å²": 18.3}, "BEB_rate_coefficient_for_Maxwellian_electrons_m³_per_s": {"kT = 2 eV": {"value": 4.8e-16, "with_the_methods'_highest_and_lowest_ionisation_energies": [4.6e-16, 5.4e-16]}, "kT = 3 eV": {"value": 3.4e-15, "with_the_methods'_highest_and_lowest_ionisation_energies": [3.3e-15, 3.6e-15]}, "kT = 5 eV": {"value": 2.1e-14, "with_the_methods'_highest_and_lowest_ionisation_energies": [2.1e-14, 2.2e-14]}, "kT = 10 eV": {"value": 1.1e-13, "with_the_methods'_highest_and_lowest_ionisation_energies": [1.1e-13, 1.1e-13]}}, "on_G₀W₀'s_levels": {"G₀W₀_levels_[binding_eV,kinetic_eV,electrons,make-up]": [[7.7, 165.0, 1, "89% Fe 3d"], [8.0, 46.9, 1, "84% N 2p"], [8.0, 52.8, 1, "84% N 2p"], [9.1, 117.4, 1, "31% N 2p, 28% Fe 3d"], [9.7, 99.3, 1, "75% O 2p"], [10.1, 92.5, 1, "39% O 2p, 22% Fe 3d"], [10.2, 118.9, 1, "49% Fe 3d, 23% N 2p"], [10.4, 58.2, 2, "70% O 2p"], [11.0, 55.4, 1, "38% O 2p, 28% N 2p"], [11.2, 51.6, 1, "50% N 2p"], [11.4, 114.5, 1, "49% Fe 3d, 20% N 2p"], [11.5, 57.4, 1, "32% C 2p, 28% N 2p"], [11.7, 34.8, 1, "42% C 2p, 35% N 2p"], [11.8, 190.0, 1, "97% Fe 3d"], [12.0, 125.4, 1, "48% Fe 3d, 26% O 2p"], [12.9, 135.5, 1, "66% Fe 3d"], [13.2, 81.4, 1, "35% C 2p, 29% Fe 3d"], [13.7, 37.9, 1, "52% C 2p, 24% H 1s"], [13.9, 82.1, 1, "31% N 2p, 28% C 2p"], [14.1, 35.5, 1, "52% C 2p, 29% H 1s"], [14.1, 44.5, 1, "49% C 2p, 32% H 1s"], [14.5, 29.7, 4, "58% C 2p, 32% H 1s"], [14.8, 27.6, 2, "54% C 2p, 30% H 1s"], [15.2, 55.9, 1, "69% O 2p"], [15.7, 70.8, 1, "53% O 2p"], [15.8, 27.5, 2, "56% C 2p"], [16.4, 32.7, 1, "50% C 2p, 25% N 2p"], [16.4, 36.4, 2, "48% C 2p, 26% N 2p"], [16.5, 45.2, 1, "41% C 2p, 24% N 2p"], [17.4, 42.7, 2, "37% C 2p"], [21.3, 43.3, 2, "31% C 2s, 30% H 1s"], [23.1, 38.8, 2, "39% C 2s, 26% H 1s"], [23.9, 39.7, 2, "50% C 2s, 26% H 1s"], [26.6, 50.6, 2, "44% N 2s, 25% C 2p"], [29.0, 74.1, 2, "76% O 2s"], [29.2, 49.7, 2, "41% N 2s, 34% C 2s"], [60.6, 102.5, 3, "100% Fe 3p", "DFT's"], [65.7, 104.4, 2, "100% Fe 3p", "DFT's"], [66.9, 104.9, 1, "99% Fe 3p", "DFT's"], [96.2, 55.6, 1, "99% Fe 3s", "DFT's"], [101.3, 56.4, 1, "99% Fe 3s", "DFT's"], [280.5, 435.5, 8, "99% C 1s", "DFT's"], [391.6, 601.4, 4, "100% N 1s", "DFT's"], [521.2, 793.9, 2, "100% O 1s", "DFT's"]], "BEB_cross_section_Å²": {"8 eV": 0.00953, "10 eV": 0.449, "12 eV": 1.31, "15 eV": 3.21, "20 eV": 7.55, "30 eV": 14.0, "50 eV": 19.7, "70 eV": 21.3, "100 eV": 21.2, "200 eV": 17.7, "500 eV": 10.9, "1000 eV": 6.72}, "its_peak": {"eV": 82, "Å²": 21.4}, "BEB_rate_coefficient_for_Maxwellian_electrons_m³_per_s": {"kT = 2 eV": 7.3e-16, "kT = 3 eV": 4.9e-15, "kT = 5 eV": 2.9e-14, "kT = 10 eV": 1.4e-13}, "agreement": "Its first level, at 7.72 eV, is 4% above ωB97M-V's vertical ionisation energy. Its peak is 17% above that on Hartree–Fock's levels, and its rate at kT = 3 eV is 45% above theirs."}, "in_ωB97M-V": {"dipole_moment_D": 3.87, "mean_polarisability_Å³": 14.6}, "atoms_in_ωB97X-D3(BJ)_Å": "Fe 0.000 0.000 0.000; O 1.635 0.532 0.569; H 2.472 0.091 0.416; C -1.371 -2.483 -1.789; N -1.245 -1.282 -0.997; C -2.302 -0.536 -0.673; C -3.698 -0.894 -1.109; N -1.985 0.527 0.056; C -2.961 1.485 0.527; H -0.377 -2.932 -1.925; H -1.785 -2.289 -2.796; H -2.012 -3.245 -1.307; H -3.962 -1.893 -0.729; H -3.745 -0.942 -2.207; H -4.443 -0.173 -0.754; H -3.494 1.993 -0.298; H -3.717 1.030 1.193; H -2.443 2.262 1.106", "run_times": ["ωB97X-D3(BJ) relaxations of a neutral species, with its vibrations, and its single points in four functionals and with spin–orbit coupling, and its ions at that structure, its Hartree–Fock orbitals and its dipole in small fields, in PySCF (18 atoms): 2,163 s on 8 vCPUs (AMD EPYC).", "ωB97X-D3(BJ) single points of a neutral and its cation, with the neutral's Hartree–Fock orbitals and G0W0 levels, in PySCF (18 atoms): 389 s on 8 vCPUs (AMD EPYC)."]}